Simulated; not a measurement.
{"material": "amorphous Al₀.₅Zr₀.₅O₁.₂₇N₀.₃₂ on monolayer MoSe₂", "family": "amorphous insulators on monolayer channels", "design": {"channel": "MoSe2", "host": "Zr", "guest": "Al", "share": 0.5, "nitrogen": 0.2}, "what": "one periodic stack of amorphous Al₀.₅Zr₀.₅O₁.₂₇N₀.₃₂ and monolayer MoSe₂, with two interfaces", "formula": "Al26Mo12Zr26H8N18O68Se24", "method": "A stack is periodic, with one perfect trigonal prismatic sheet of 12 formula units between the two faces of a film of the insulator. The film was melted and quenched alone by the learned potential PET-MAD, with every mass set to 25 u, and four hydrogens on each face, which extra anions balance (two H₂O in an oxide). Restraints kept it within 21 Å, the anions apart, and each hydrogen on an anion near its face. That potential, with D3's dispersion, laid the sheet on the film and set the stack's height. Then r²SCAN+rVV10 relaxed its atoms for up to about eight steps at Γ, and r²SCAN at one other k-point lined up the sheet and the film's middle by the potentials at their atoms. The insulator's edges are medians over 6 cells of the glass alone, which PET-MAD quenched and r²SCAN relaxed. They are from PBE0 with 1/ε∞ of exact exchange, in one snapshot of PET-MAD's zero-point and 300 K vibrations. The sheet is cut from the 2H crystal, as r²SCAN+rVV10 relaxes that. Its edges are the free sheet's in HSE06, each moved as spin–orbit coupling moves r²SCAN's. The code is our DFT code, but for the crystal, the spin–orbit shifts and the glass's ε∞, which are VASP's.", "check_against_measurements": {"summary": "This method failed its check, against 20 barriers for holes by photoemission on MoS₂ and WS₂ of one or more layers. A change of insulator was 1.31 eV off (root mean square), where 0.5 was allowed and predicting no change gives 1.28. The values were 1.0 eV off, and the worst, one each of TiO₂ and ZnO, 2.5 eV. Three changes of channel on silica were 0.95 eV off, against 0.57. Six conduction edges by internal photoemission were from 0.4 eV too low to 1.4 eV too high. These figures are from before hydrogen was tethered to the anions in the melt. The channel's gap, which the barrier for electrons subtracts, is unchecked, as are the density, the permittivity and the bonds.", "properties": {}}, "caveats": ["The barriers rest on the dipoles of the film's faces, which the potential and the assumed amount of hydrogen set, and the standard errors leave that out. The potential feels no long-range field, and nothing keeps a film unpolarised. So a stack's barriers are for the film's middle, between faces whose own can differ by 2 eV. An insulator that is grown on a sheet may meet it quite differently, and its screening of the sheet's gap isn't included.", "A stack has a gap if r²SCAN gives it over 0.3 eV at its one k-point. The others are averaged in, and the mean is unsound if they are the majority.", "By our own rule, a cell is partly crystallised if its cations' strongest Bragg peak is over half a perfect crystal's. Glassy ones have 0.15 to 0.4 of it, and some lie between.", "The hybrid's gaps of these glasses can miss those of real films by about 2 eV either way. Silica's is 9.9 eV against a measured 8.9 (Afanas'ev and Stesmans, 2000).", "The quick quench leaves defects in some films, such as molecules of water, or silicon with under four anions."], "this_stack": {"electron_barrier_ev": 1.943, "hole_barrier_ev": 1.177, "r2scan_gap_at_one_k_point_ev": 1.63}, "mean_of_all_stacks": {"electron_barrier_ev": 1.454, "hole_barrier_ev": 1.669, "percent_with_a_gap": 100.0}, "partly_crystallised": false, "strongest_bragg_peak_of_the_cations": 0.161, "closest_pair_across_without_hydrogen": {"atoms": "Se–O", "angstrom": 2.98}, "hydrogens_on_no_anion": 0, "oxygens_with_two_or_more_hydrogens": 0, "quench_ps": 14.1, "structure_from_learned_potential": {"lattice_angstrom": [[11.46, 0.0, 0.0], [-5.73, 9.924, 0.0], [0.0, 0.0, 25.098]], "sites_fractional": [["Mo", 0.1576, 0.6757, 0.0565], ["Se", 0.8227, 0.3385, 0.9925], ["Se", 0.8248, 0.3404, 0.125], ["Mo", 0.3245, 0.006, 0.0588], ["Se", 0.9889, 0.6735, 0.9918], ["Se", 0.9924, 0.6731, 0.1243], ["Mo", 0.1589, 0.1729, 0.0607], ["Se", 0.8245, 0.8403, 0.9937], ["Se", 0.8241, 0.8379, 0.1256], ["Mo", 0.3246, 0.5063, 0.058], ["Se", 0.9921, 0.171, 0.9954], ["Se", 0.991, 0.1747, 0.126], ["Mo", 0.4906, 0.8399, 0.0584], ["Se", 0.157, 0.5051, 0.9915], ["Se", 0.1549, 0.5085, 0.1203], ["Mo", 0.4904, 0.3392, 0.0597], ["Se", 0.1577, 0.0069, 0.9938], ["Se", 0.1577, 0.0043, 0.1256], ["Mo", 0.6577, 0.6726, 0.0591], ["Se", 0.324, 0.3375, 0.9935], ["Se", 0.325, 0.3424, 0.1257], ["Mo", 0.8241, 0.0056, 0.0605], ["Se", 0.4919, 0.673, 0.9925], ["Se", 0.4905, 0.6735, 0.1239], ["Mo", 0.658, 0.173, 0.0596], ["Se", 0.3263, 0.8422, 0.9911], ["Se", 0.3231, 0.8385, 0.1237], ["Mo", 0.8248, 0.5063, 0.0587], ["Se", 0.4918, 0.1737, 0.9935], ["Se", 0.4905, 0.1722, 0.1253], ["Mo", 0.9911, 0.8392, 0.0592], ["Se", 0.6567, 0.5051, 0.9934], ["Se", 0.6586, 0.5065, 0.125], ["Mo", 0.9887, 0.3384, 0.0582], ["Se", 0.6598, 0.0074, 0.9936], ["Se", 0.656, 0.0053, 0.1259], ["Al", 0.7583, 0.2105, 0.6325], ["Zr", 0.4982, 0.7049, 0.7274], ["Al", 0.3778, 0.1754, 0.2969], ["O", 0.5519, 0.2967, 0.2789], ["Al", 0.8002, 0.9847, 0.4351], ["Zr", 0.7162, 0.2882, 0.3147], ["Zr", 0.4584, 0.015, 0.6978], ["Zr", 0.5786, 0.4547, 0.3354], ["N", 0.6393, 0.2327, 0.5862], ["O", 0.5327, 0.7212, 0.4282], ["O", 0.4433, 0.5282, 0.6774], ["N", 0.6278, 0.2724, 0.3853], ["Zr", 0.7872, 0.4356, 0.43], ["Al", 0.4507, 0.4186, 0.8048], ["Zr", 0.8222, 0.5758, 0.7141], ["O", 0.3568, 0.8582, 0.5146], ["O", 0.1039, 0.9367, 0.6262], ["O", 0.9653, 0.1535, 0.8774], ["O", 0.8764, 0.1204, 0.4805], ["Zr", 0.1347, 0.6328, 0.4143], ["O", 0.4901, 0.7641, 0.6439], ["Al", 0.4601, 0.1378, 0.4038], ["O", 0.145, 0.5323, 0.7232], ["N", 0.3708, 0.0362, 0.3389], ["N", 0.3541, 0.266, 0.7617], ["O", 0.7053, 0.7533, 0.6144], ["O", 0.3613, 0.6015, 0.5587], ["O", 0.684, 0.8296, 0.711], ["O", 0.1433, 0.9133, 0.5061], ["N", 0.3415, 0.1678, 0.4451], ["O", 0.1993, 0.4759, 0.3333], ["Al", 0.0691, 0.9512, 0.5571], ["Al", 0.7066, 0.4005, 0.6191], ["N", 0.6782, 0.0715, 0.6834], ["N", 0.3441, 0.3967, 0.4899], ["Al", 0.2611, 0.4921, 0.505], ["O", 0.8475, 0.3876, 0.651], ["O", 0.0181, 0.5506, 0.2582], ["O", 0.8009, 0.8362, 0.4441], ["Zr", 0.6424, 0.6278, 0.4504], ["Zr", 0.4214, 0.3354, 0.6773], ["O", 0.0844, 0.3633, 0.5165], ["O", 0.0426, 0.351, 0.825], ["O", 0.2495, 0.1729, 0.2517], ["O", 0.2742, 0.6177, 0.4597], ["Zr", 0.6859, 0.1088, 0.5085], ["Al", 0.9056, 0.1758, 0.8137], ["O", 0.0094, 0.6825, 0.6862], ["O", 0.9169, 0.8064, 0.5358], ["O", 0.4214, 0.1614, 0.6609], ["O", 0.3657, 0.031, 0.8345], ["O", 0.8715, 0.2426, 0.3297], ["Al", 0.6716, 0.0344, 0.7586], ["Zr", 0.2043, 0.6375, 0.2869], ["O", 0.6118, 0.9395, 0.5617], ["O", 0.058, 0.1643, 0.7825], ["N", 0.3655, 0.3005, 0.3389], ["O", 0.09, 0.2715, 0.4144], ["O", 0.9195, 0.0105, 0.2536], ["O", 0.8351, 0.7326, 0.7518], ["Al", 0.695, 0.3095, 0.7885], ["O", 0.4985, 0.0667, 0.4637], ["O", 0.6308, 0.417, 0.4774], ["O", 0.3345, 0.8088, 0.2492], ["Al", 0.974, 0.2978, 0.4595], ["O", 0.6443, 0.9764, 0.4442], ["O", 0.0607, 0.1055, 0.5742], ["O", 0.9943, 0.4246, 0.4069], ["O", 0.6257, 0.6188, 0.5319], ["O", 0.0399, 0.8598, 0.4116], ["O", 0.0881, 0.9666, 0.3252], ["O", 0.5504, 0.1725, 0.7554], ["N", 0.619, 0.8653, 0.3046], ["O", 0.2067, 0.1566, 0.8669], ["N", 0.8865, 0.7361, 0.2824], ["O", 0.3113, 0.4103, 0.847], ["Zr", 0.505, 0.5931, 0.6003], ["Al", 0.315, 0.9929, 0.4869], ["O", 0.5068, 0.5824, 0.782], ["Zr", 0.4361, 0.8321, 0.44], ["N", 0.4946, 0.8831, 0.7626], ["N", 0.107, 0.7139, 0.3419], ["Al", 0.9877, 0.7703, 0.4735], ["O", 0.0772, 0.3597, 0.6227], ["Zr", 0.2815, 0.372, 0.2824], ["Zr", 0.0634, 0.51, 0.651], ["Al", 0.1197, 0.8607, 0.688], ["O", 0.5639, 0.3462, 0.8226], ["Zr", 0.7028, 0.9318, 0.6307], ["O", 0.4647, 0.3905, 0.596], ["N", 0.848, 0.467, 0.7721], ["Al", 0.0166, 0.2408, 0.5703], ["N", 0.1718, 0.6763, 0.833], ["Al", 0.1398, 0.2569, 0.846], ["O", 0.0812, 0.9793, 0.7253], ["O", 0.6352, 0.4238, 0.6823], ["Al", 0.1794, 0.1576, 0.7426], ["O", 0.2683, 0.8702, 0.4258], ["Zr", 0.8764, 0.9183, 0.7404], ["Zr", 0.3171, 0.8607, 0.7994], ["O", 0.8224, 0.6348, 0.4406], ["O", 0.4128, 0.9583, 0.6203], ["Zr", 0.4501, 0.3117, 0.5127], ["Zr", 0.8895, 0.836, 0.365], ["Al", 0.0728, 0.0722, 0.6436], ["Zr", 0.2892, 0.3004, 0.4151], ["Zr", 0.0451, 0.5088, 0.7896], ["O", 0.4954, 0.4786, 0.4033], ["O", 0.8382, 0.1534, 0.5865], ["Zr", 0.3676, 0.784, 0.5827], ["O", 0.9045, 0.0057, 0.666], ["Al", 0.0429, 0.3259, 0.3541], ["O", 0.7592, 0.1932, 0.7999], ["O", 0.0207, 0.633, 0.4707], ["Al", 0.9467, 0.6168, 0.3034], ["Zr", 0.7936, 0.0439, 0.2962], ["Zr", 0.4668, 0.9266, 0.301], ["O", 0.202, 0.2138, 0.675], ["O", 0.8151, 0.3004, 0.4792], ["O", 0.7994, 0.0062, 0.7883], ["O", 0.4793, 0.5388, 0.2921], ["N", 0.7975, 0.4896, 0.3394], ["O", 0.6912, 0.6727, 0.3591], ["O", 0.8605, 0.0026, 0.3678], ["O", 0.0911, 0.232, 0.3066], ["Zr", 0.5168, 0.6948, 0.3452], ["Al", 0.4297, 0.1808, 0.7997], ["Al", 0.4597, 0.1215, 0.5974], ["Al", 0.0824, 0.0812, 0.2806], ["O", 0.795, 0.5674, 0.6027], ["O", 0.1827, 0.6681, 0.6085], ["N", 0.268, 0.8952, 0.7264], ["N", 0.2682, 0.5188, 0.2299], ["Al", 0.7782, 0.6884, 0.5697], ["O", 0.6468, 0.1001, 0.2756], ["N", 0.3786, 0.7669, 0.3584], ["O", 0.3599, 0.1141, 0.5455], ["Al", 0.1857, 0.9, 0.3651], ["H", 0.1848, 0.4748, 0.2062], ["H", 0.3462, 0.5823, 0.2062], ["H", 0.9443, 0.8109, 0.2565], ["H", 0.7918, 0.6906, 0.267], ["H", 0.1522, 0.6767, 0.8728], ["H", 0.2578, 0.1725, 0.8991], ["H", 0.9468, 0.0678, 0.8913], ["H", 0.3194, 0.4982, 0.8475]]}, "structure_after_r2scan": {"lattice_angstrom": [[11.46, 0.0, 0.0], [-5.73, 9.924, 0.0], [0.0, 0.0, 25.098]], "sites_fractional": [["Mo", 0.0967, 0.6857, 0.0503], ["Se", 0.7633, 0.3514, 0.9844], ["Se", 0.7616, 0.3515, 0.1174], ["Mo", 0.2633, 0.0181, 0.0502], ["Se", 0.9294, 0.6845, 0.9842], ["Se", 0.9297, 0.6846, 0.1168], ["Mo", 0.095, 0.1841, 0.0508], ["Se", 0.764, 0.8532, 0.984], ["Se", 0.7621, 0.85, 0.1169], ["Mo", 0.2627, 0.5176, 0.0497], ["Se", 0.9275, 0.1861, 0.9861], ["Se", 0.9289, 0.1846, 0.1178], ["Mo", 0.4293, 0.8523, 0.0497], ["Se", 0.0948, 0.5173, 0.9842], ["Se", 0.0972, 0.5196, 0.1163], ["Mo", 0.4296, 0.3507, 0.0496], ["Se", 0.0955, 0.0176, 0.9848], ["Se", 0.0963, 0.0175, 0.117], ["Mo", 0.597, 0.6849, 0.0494], ["Se", 0.2609, 0.3494, 0.9838], ["Se", 0.2634, 0.3504, 0.1157], ["Mo", 0.7619, 0.0177, 0.0512], ["Se", 0.4294, 0.6848, 0.9834], ["Se", 0.4311, 0.6863, 0.1148], ["Mo", 0.5961, 0.1847, 0.0505], ["Se", 0.2625, 0.8517, 0.9836], ["Se", 0.2634, 0.8521, 0.1167], ["Mo", 0.7627, 0.5179, 0.0504], ["Se", 0.4302, 0.1842, 0.9837], ["Se", 0.4294, 0.1849, 0.1166], ["Mo", 0.9291, 0.8509, 0.0506], ["Se", 0.5967, 0.5176, 0.9835], ["Se", 0.5956, 0.518, 0.1162], ["Mo", 0.9287, 0.3521, 0.0515], ["Se", 0.5972, 0.0188, 0.984], ["Se", 0.5945, 0.0174, 0.117], ["Al", 0.7689, 0.2115, 0.6383], ["Zr", 0.4985, 0.6881, 0.7271], ["Al", 0.4036, 0.1933, 0.2998], ["O", 0.5767, 0.3162, 0.2822], ["Al", 0.8349, 0.9993, 0.444], ["Zr", 0.7388, 0.3032, 0.3172], ["Zr", 0.4659, 0.0088, 0.7037], ["Zr", 0.6058, 0.4736, 0.339], ["N", 0.6447, 0.2215, 0.5908], ["O", 0.5626, 0.7406, 0.4312], ["O", 0.4426, 0.5102, 0.6748], ["N", 0.6519, 0.2769, 0.3883], ["Zr", 0.8034, 0.4334, 0.4363], ["Al", 0.462, 0.4081, 0.8074], ["Zr", 0.8361, 0.5431, 0.7082], ["O", 0.3593, 0.8541, 0.517], ["O", 0.1133, 0.928, 0.6296], ["O", 0.9913, 0.1273, 0.8777], ["O", 0.9174, 0.1335, 0.4918], ["Zr", 0.1571, 0.6443, 0.4159], ["O", 0.4982, 0.7495, 0.6439], ["Al", 0.4834, 0.142, 0.4055], ["O", 0.1524, 0.5051, 0.7275], ["N", 0.3946, 0.0485, 0.3393], ["N", 0.3612, 0.2546, 0.7636], ["O", 0.7145, 0.7464, 0.6163], ["O", 0.3849, 0.6059, 0.5565], ["O", 0.6842, 0.8221, 0.7127], ["O", 0.1482, 0.9195, 0.502], ["N", 0.3597, 0.1686, 0.4457], ["O", 0.2203, 0.4938, 0.3331], ["Al", 0.0808, 0.9405, 0.5596], ["Al", 0.6634, 0.3847, 0.6154], ["N", 0.6857, 0.0627, 0.6871], ["N", 0.3626, 0.395, 0.4938], ["Al", 0.281, 0.4951, 0.5045], ["O", 0.8729, 0.3811, 0.66], ["O", 0.0338, 0.5633, 0.2565], ["O", 0.8409, 0.8511, 0.4492], ["Zr", 0.6664, 0.6481, 0.4548], ["Zr", 0.425, 0.3206, 0.6842], ["O", 0.1069, 0.3729, 0.5186], ["O", 0.0451, 0.333, 0.8332], ["O", 0.2765, 0.1918, 0.254], ["O", 0.2962, 0.6208, 0.4581], ["Zr", 0.7064, 0.1166, 0.5174], ["Al", 0.9161, 0.1559, 0.8163], ["O", 0.0289, 0.6693, 0.6885], ["O", 0.9323, 0.789, 0.542], ["O", 0.4247, 0.1495, 0.6626], ["O", 0.3693, 0.0096, 0.8428], ["O", 0.9001, 0.2645, 0.3297], ["Al", 0.6817, 0.01, 0.7605], ["Zr", 0.2192, 0.6453, 0.2825], ["O", 0.6161, 0.9333, 0.5647], ["O", 0.0727, 0.1677, 0.7818], ["N", 0.3909, 0.3192, 0.3417], ["O", 0.115, 0.2834, 0.416], ["O", 0.9458, 0.0174, 0.2617], ["O", 0.8304, 0.7016, 0.7396], ["Al", 0.6972, 0.2879, 0.7927], ["O", 0.5108, 0.0596, 0.4643], ["O", 0.6476, 0.3827, 0.488], ["O", 0.3617, 0.8176, 0.2492], ["Al", 0.0, 0.3087, 0.4619], ["O", 0.6786, 0.9898, 0.4544], ["O", 0.0654, 0.0901, 0.5742], ["O", 0.0166, 0.4332, 0.4095], ["O", 0.6446, 0.6093, 0.5348], ["O", 0.0442, 0.8389, 0.407], ["O", 0.1198, 0.9875, 0.3299], ["O", 0.5452, 0.1551, 0.7642], ["N", 0.6508, 0.8866, 0.3045], ["O", 0.2498, 0.1597, 0.8572], ["N", 0.9164, 0.7532, 0.2849], ["O", 0.3213, 0.4039, 0.8475], ["Zr", 0.5183, 0.5875, 0.6004], ["Al", 0.3229, 0.9885, 0.4871], ["O", 0.5133, 0.5673, 0.7801], ["Zr", 0.4627, 0.8475, 0.4435], ["N", 0.4997, 0.8661, 0.7642], ["N", 0.1371, 0.7214, 0.3401], ["Al", 0.9932, 0.7677, 0.4733], ["O", 0.0848, 0.3318, 0.6209], ["Zr", 0.3068, 0.3916, 0.2859], ["Zr", 0.0806, 0.4838, 0.6526], ["Al", 0.1284, 0.8476, 0.6915], ["O", 0.5647, 0.3323, 0.8292], ["Zr", 0.7082, 0.9257, 0.6334], ["O", 0.5059, 0.3851, 0.5983], ["N", 0.8518, 0.4448, 0.7751], ["Al", 0.0183, 0.2227, 0.5635], ["N", 0.1756, 0.6593, 0.8335], ["Al", 0.1561, 0.2486, 0.8449], ["O", 0.0838, 0.9607, 0.7308], ["O", 0.6341, 0.3974, 0.6876], ["Al", 0.1837, 0.1409, 0.7442], ["O", 0.2821, 0.8734, 0.4264], ["Zr", 0.8761, 0.8883, 0.7387], ["Zr", 0.3257, 0.8461, 0.8036], ["O", 0.8259, 0.6222, 0.4516], ["O", 0.417, 0.944, 0.6263], ["Zr", 0.4634, 0.2998, 0.5144], ["Zr", 0.9158, 0.8606, 0.3627], ["Al", 0.0769, 0.0634, 0.6436], ["Zr", 0.3127, 0.3061, 0.4179], ["Zr", 0.0473, 0.4855, 0.7923], ["O", 0.5343, 0.4852, 0.4112], ["O", 0.8413, 0.1484, 0.5888], ["Zr", 0.3753, 0.7765, 0.5838], ["O", 0.9095, 0.9904, 0.6671], ["Al", 0.0677, 0.3426, 0.3566], ["O", 0.765, 0.1695, 0.8024], ["O", 0.0393, 0.638, 0.4717], ["Al", 0.9679, 0.627, 0.3063], ["Zr", 0.8233, 0.0657, 0.2998], ["Zr", 0.4931, 0.9423, 0.3008], ["O", 0.2083, 0.1972, 0.677], ["O", 0.8394, 0.2999, 0.4823], ["O", 0.8128, 0.9854, 0.7903], ["O", 0.5023, 0.5591, 0.2968], ["N", 0.8183, 0.503, 0.343], ["O", 0.7198, 0.6929, 0.3626], ["O", 0.8828, 0.0237, 0.3748], ["O", 0.1166, 0.2479, 0.3096], ["Zr", 0.5502, 0.7217, 0.347], ["Al", 0.422, 0.1646, 0.8111], ["Al", 0.4629, 0.1039, 0.6005], ["Al", 0.1129, 0.0999, 0.2843], ["O", 0.7951, 0.551, 0.613], ["O", 0.1973, 0.6482, 0.6112], ["N", 0.2766, 0.8894, 0.7322], ["N", 0.2838, 0.5187, 0.2255], ["Al", 0.7921, 0.6766, 0.5759], ["O", 0.674, 0.1178, 0.2771], ["N", 0.4196, 0.7972, 0.3624], ["O", 0.3675, 0.102, 0.5478], ["Al", 0.2084, 0.9056, 0.3647], ["H", 0.2044, 0.4739, 0.2], ["H", 0.3645, 0.5863, 0.2039], ["H", 0.9783, 0.8253, 0.2588], ["H", 0.8231, 0.7131, 0.2684], ["H", 0.1475, 0.6623, 0.872], ["H", 0.226, 0.0992, 0.8871], ["H", 0.9752, 0.0391, 0.8874], ["H", 0.3269, 0.4907, 0.8471]]}, "definitions": "The barrier for holes is the channel's valence edge less the insulator's, and that for electrons is the insulator's conduction edge less the channel's. By our own rule, the glass's valence edge passes over one filled level for every 20 anions, which in oxides usually puts it 0.2 to 0.7 eV under the highest, and with nitrogen can put it further. Its conduction edge passes over up to as many empty levels that are spread over fewer than ten atoms.", "run_times": ["r²SCAN and HSE06 on the channel in our DFT code, 2 runs (3 to 12 atoms): 10 to 58 s each on 16 vCPUs (AMD EPYC).", "melt, quench and vibrations of the glass with PET-MAD, 6 runs (114 atoms): 2,313 to 2,635 s each on 4 vCPUs (AMD EPYC).", "r²SCAN relaxation of the glass in our DFT code, 6 runs (114 atoms): 119 to 658 s each on 16 vCPUs (AMD EPYC).", "levels of the glass in our DFT code, once with HSE06 and twice with dielectric-dependent PBE0, 6 runs (114 atoms): 182 to 425 s each on 16 vCPUs (AMD EPYC, Intel Xeon).", "melt and quench of the film with PET-MAD, 16 runs (146 atoms): 2,467 to 2,744 s each on 4 vCPUs (AMD EPYC).", "relaxation of the sheet on the film with PET-MAD and D3, 16 runs (182 atoms): 464 to 958 s each on 4 vCPUs (AMD EPYC).", "r²SCAN+rVV10 relaxation of the stack in our DFT code, 16 runs (182 atoms): 94 to 191 s each on 16 vCPUs (AMD EPYC, Intel Xeon)."]}